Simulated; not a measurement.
{"formula": "Sn2Se3", "space_group": "Cc", "property": "relaxed structure and formation energy", "method": {"name": "r²SCAN+rVV10", "program": "dft", "known_error": "On compounds with a large volume per atom in our tests, it missed measured formation enthalpies by 0.06 eV per atom and volumes by 1.7% on average. Its competing phases and elements may have used one too. Put on one zero, their energies agreed within 0.13 meV per atom in nine of ten, but about one magnetic run in fifty ended in another state."}, "notes": ["A learned potential took the relaxation's first steps, and DFT finished it. No distortion of lower symmetry was looked for, except any that an order of spins or orbitals brings, so the crystal may be unstable against one.", "The values with spin–orbit coupling rest on a further run, with no atom moved. All the others leave it out.", "The hull is built from a list of measured and predicted phases of these elements, in the same method. Most of those were relaxed by a learned potential and then loosely by DFT, which in a few left the potential's cell as it was.", "A label such as Sn1 counts that element's sites, in the structure's order.", "The formation energy is relative to grey Sn and trigonal Se."], "caution": "Some of these results are doubtful; see the notes after them.", "structure": {"cell": {"a": 7.403, "b": 11.438, "c": 7.873, "beta": 109.79}, "sites": [["Sn", "4a", 0, 0.0203, 0], ["Sn", "4a", 0.0562, 0.3924, 0.0997], ["Se", "4a", 0.2369, -0.026, 0.3203], ["Se", "4a", 0.2689, 0.3539, 0.8898], ["Se", "4a", 0.3139, 0.2902, 0.4459]], "relaxed_in": "r²SCAN+rVV10", "before_relaxation": {"source": "a calculated one from the Alexandria database", "space_group": "Cc", "cell": {"a": 7.975, "b": 12.87, "c": 7.646, "beta": 108.44}, "sites": [["Sn", "4a", 0, 0.0356, 0], ["Sn", "4a", 0.0774, 0.3981, 0.1811], ["Se", "4a", 0.2216, 0.0137, 0.3271], ["Se", "4a", 0.2314, 0.4137, 0.8905], ["Se", "4a", 0.3616, 0.2868, 0.4118]]}}, "values": {"formation_energy_eV_per_atom": -0.332, "energy_above_hull_meV_per_atom": 125, "cohesive_energy_eV_per_atom": 3.34, "band_gap_eV": 0.91, "gap_is_direct": false, "least_direct_gap_eV": 1.18, "density_g_per_cm3": 5.02, "volume_Å3_per_atom": 31.37, "magnetic_order": "none", "formation_energy_with_spin_orbit_eV_per_atom": -0.327, "band_gap_with_spin_orbit_eV": 0.89, "least_direct_gap_with_spin_orbit_eV": 1.17, "dimensions_of_bonding": 3, "is_polar": true, "nearest_neighbours_Å": {"Sn–Se": 2.51}, "neighbours": {"Sn1": "4 Se at 2.51 to 2.60 Å [SnSe₄ tetrahedron, angles 100 to 119°]", "Sn2": "4 Se at 2.68 to 3.04 Å [SnSe₄, with angles of 80 to 163°; 1 more Se at 3.50 Å]", "Se1": "3 Sn (1 at 2.59, 1 at 2.60 and 1 at 3.04 Å, the nearest two 100° apart)", "Se2": "2 Sn at 2.51 and 2.68 Å (98° apart)", "Se3": "3 Sn (1 at 2.53, 1 at 2.75 and 1 at 2.99 Å)"}, "shortest_distances_of_other_pairs_Å": {"Sn–Sn": 3.84}, "lowest_mixture_of_other_formulas": [{"formula": "SnSe2", "space_group": "P-3m1", "share_of_atoms": 0.6, "formation_energy_eV_per_atom": -0.443, "structure_is_from": "the Materials Project"}, {"formula": "SnSe", "space_group": "Pnma", "share_of_atoms": 0.4, "formation_energy_eV_per_atom": -0.478, "structure_is_from": "the Materials Project"}], "energy_above_that_mixture_meV_per_atom": 125}, "notes_on_the_results": {"notes": ["The crystal's relaxation moved far from the starting structure.", "Through its 4 Se, each Sn shares corners with 7 Sn (Sn–Se–Sn 88 to 145°).", "The crystal's strongest bonds, judged by their lengths, formed chains before its relaxation, and now form a three-dimensional network. A bond that joins them, Sn–Se, has shortened from 3.26 to 2.75 Å.", "Another structure of this formula, one built by analogy with a form of Sn₂S₃, in space group Pnma, lies 119 meV per atom below the crystal. That structure has a formation energy of −0.452 eV per atom and 27.0 Å³ per atom, and is listed with 20 atoms in its primitive cell. On its own mesh of k-points, that structure's gap is 0.4 eV in r²SCAN+rVV10 (a full calculation, which looks between those k-points, may find it up to 1 eV narrower, or closed).", "No moments survive from a start with parallel spins.", "The band gap is indirect, from a point near k = (0.16, 0.96, −0.35) to the zone-boundary point k = (0, 1, 0). At their nearest, the two edges' k-points lie 0.28 Å⁻¹ apart. The least direct gap lies at the zone-boundary point k = (0, 1, 0). Here k is in the reciprocal axes of the conventional cell.", "At its size, the gap in r²SCAN+rVV10 is typically 20 to 40% too narrow, by our tests, and can be under half the real one."]}, "run_times": {"relaxation_and_ground_state": ["The learned potential PET-MAD, first guess at the structure, which DFT may not use (10 atoms): 14 s on 4 vCPUs (AMD EPYC).", "r²SCAN+rVV10 single point, 2 runs (10 atoms): 17 s (45 k-points) and 24 s (3×3×3 k-mesh, spin-polarised) on 4 vCPUs (AMD EPYC).", "r²SCAN+rVV10 single point (10 atoms, 135 k-points): 14 s on 16 vCPUs (AMD EPYC).", "r²SCAN+rVV10 relaxation, 3 runs (10 atoms): from 10 s (30 k-points, 6 steps) to 22 s (63 k-points, 7 steps) on 16 vCPUs (AMD EPYC), summing to 54 s.", "r²SCAN+rVV10 single point with band energies, 2 runs (10 atoms, 84 k-points): 18 s (bands at 32 k-points) and 21 s (bands at 116 k-points) on 16 vCPUs.", "r²SCAN+rVV10 single point with band energies (10 atoms, 84 k-points, bands at 10 k-points): 31 s on 4 vCPUs (AMD EPYC).", "r²SCAN+rVV10+SOC single point with band energies (10 atoms, 45 k-points, bands at 12 k-points): 24 s on 16 vCPUs (AMD EPYC).", "Together these used 41 vCPU-minutes."]}}